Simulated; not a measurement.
{"formula": "Ba6IrAg2", "space_group": "P2_1/c", "property": "Bader charges", "method": {"name": "r²SCAN, with Bader's analysis of the density", "program": "our DFT code", "known_error": "In our tests on over 100 crystals, our DFT code's and VASP's mean charges of an element differed by 0.01 e in the median, and by about 0.3 e at most, in perchlorates, where our DFT code's match a calculation with all the electrons."}, "notes": ["Sites are numbered by element in the order of the structure's list, and are given only where an element's atoms differ by 0.05 e or more.", "A Bader charge is not an oxidation state: in a salt it's usually smaller, and in an alloy it also counts how the atoms share the space.", "Our own script averages the atoms' charges, and gives any maximum of the density on a bond between two like atoms of a non-metal or metalloid to those atoms.", "Electrons between the atoms, as in an electride, count as an atom's unless the density has a maximum there.", "The values leave out spin–orbit coupling."], "values": {"mean_charges_e": {"Ba": 0.85, "Ir": -2.05, "Ag": -1.52}, "charges_of_unlike_sites_e": {"Ba1": 0.81, "Ba2": 0.88, "Ba3": 0.86}, "mean_basin_volumes_Å3": {"Ba": 42.9, "Ir": 41.9, "Ag": 53.4}}, "structure": {"cell": {"a": 7.909, "b": 8.814, "c": 13.827, "beta": 122.58}, "sites": [["Ba", "4e", 0.1003, 0.0431, 0.2402], ["Ba", "4e", 0.227, 0.699, 0.0676], ["Ba", "4e", 0.3755, 0.1683, 0.061], ["Ir", "2a", 0, 0, 0], ["Ag", "4e", 0.3064, 0.1094, 0.7555]], "relaxed_in": "r²SCAN", "starting_structure": "a calculated one from the Alexandria database"}, "ground_state": {"method": "r²SCAN", "program": "our DFT code", "energy_above_hull_meV_per_atom": 4, "magnetic_order": "none"}, "run_times": {"this_property": ["Our DFT code, r²SCAN single point with Bader charges (18 atoms, 120 k-points): 29 s on 16 vCPUs (AMD EPYC)."]}}